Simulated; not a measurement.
{"formula": "CePd2In", "space_group": "P6_3/mmc", "property": "magnetic moments under pressure", "method": {"name": "r²SCAN, from cells of slightly less and more volume with the shape and atoms relaxed, at 0 K", "program": "dft", "known_error": "In our tests of r²SCAN on three strongly magnetic metals, the net moment's fall with pressure was within 12% of the measured one in two of them, but three times too small in YFe₂, and in 29 crystals whose d ln m/d ln V was 1 or more, another meta-GGA found no magnetic order in half, and typically differed by a factor of two in the rest."}, "notes": ["The remaining notes are on the crystal's structure and ground state.", "r²SCAN leaves the 4f electron of trivalent Ce at the Fermi level, which can make an insulator a metal. A partly filled 4f shell has several states in r²SCAN, and a calculation can end in one that is up to 0.1 eV per atom above the lowest.", "r²SCAN can give a metal moments that are too large, or that the real one lacks, and can choose the wrong order."], "caution": "The crystal's structure or ground state is in some doubt; see the notes after the results.", "structure": {"cell": {"a": 4.641, "c": 9.219}, "sites": [["Ce", "2c", "1/3", "2/3", 0.25], ["Pd", "4f", "1/3", "2/3", 0.5804], ["In", "2a", 0, 0, 0]], "relaxed_in": "r²SCAN", "starting_structure": "a measured one from the Crystallography Open Database"}, "values": {"log_moment_slope_with_log_volume": 1.16, "hydrostatic_bulk_modulus_GPa": 87.6}, "ground_state": {"method": "r²SCAN", "program": "dft", "energy_above_hull_meV_per_atom": 3, "magnetic_order": "antiferromagnetic", "kind_of_order_is_decided_in_this_method": false}, "notes_on_the_results": {"notes": ["With 2% less and more volume (steps of 0.02 in ln V), and the shape and atoms relaxed, in the same magnetic order, the pressure changes by +1.84 and −1.66 GPa, which is a bulk modulus of 87.6 GPa. Each 1% of volume changes a by 0.25% and c by 0.50%.", "The integral of the spin density's size, which is 0.27 μB per atom, changes by −2.19% when squeezed and by +2.44% when stretched, so d ln m/d ln V is 1.16.", "The remaining notes are on the crystal's structure and ground state.", "Learned potentials relaxed some other structures of this formula and put them higher, and DFT didn't calculate them, so one may still be lower.", "The magnetic order is undecided, since the lowest states are too close to rank with confidence."]}, "run_times": {"this_property": ["r²SCAN relaxation in a fixed cell, stopped by an error (16 atoms, 288 k-points, spin-polarised): 4.3 min on 16 vCPUs (AMD EPYC).", "r²SCAN relaxation in a fixed cell, 4 runs (16 atoms, 288 k-points, spin-polarised, 4 steps): 13 to 21 min each on 32 vCPUs (AMD EPYC), summing to 67 min.", "r²SCAN relaxation in a fixed cell, 3 runs (16 atoms, 288 k-points, spin-polarised): from 4.9 min to 7.0 min (both of those: 3 steps) on 16 vCPUs (AMD EPYC), summing to 18 min.", "r²SCAN relaxation in a fixed cell, with its SCF unconverged, 3 runs (16 atoms, 288 k-points, spin-polarised): 4.1 to 5.0 min each on 16 vCPUs (AMD EPYC), summing to 14 min.", "Together these used 46 vCPU-hours."]}}